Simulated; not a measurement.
{"formula": "Cu2GaAlS4", "space_group": "I-42m", "property": "infrared spectrum", "method": {"name": "r²SCAN, from the harmonic vibrations at Γ and the Born charges", "program": "dft", "known_error": "In our tests of r²SCAN on 200 measured infrared and Raman lines of 41 crystals, half of the frequencies were within 1.6% and nine in ten within 7%, soft ones worst, but no intensity was compared with a measurement."}, "notes": ["By symmetry, the optical modes are 2A1 + 2B1, seen in Raman spectra alone; 4B2 + 6E, seen in both Raman and infrared spectra; and A2, seen in neither.", "Only a few kinds of bond are examined in naming a mode's motion, so it may also stretch others.", "The lines are at their harmonic, transverse frequencies. Stability away from Γ wasn't calculated. Intensities are areas, averaged over directions and for a mole of the formula as it's written. A relative one has the largest as 100, and is null where symmetry forbids the line. Brackets give the direction of the field that is absorbed. Only the main shares of the kinetic energy are given.", "The remaining notes are on the crystal's structure and ground state.", "r²SCAN puts Cu's and Ag's filled d levels too high, so such a compound's gap is typically 0.6 to 1.1 eV too narrow, and can close."], "values": {"infrared_active_lines": 10, "strongest_line_cm-1": 416, "its_intensity_km_per_mol": 976, "total_intensity_km_per_mol": 2223, "highest_polar_longitudinal_frequency_cm-1": 467, "lines": [{"frequency_cm-1": 92, "symmetry": "B1", "relative_intensity": null, "raman_active": true, "kinetic_energy": "Cu 90%"}, {"frequency_cm-1": 93, "symmetry": "E (⊥ c)", "relative_intensity": 2, "raman_active": true, "kinetic_energy": "Cu 44%, Ga 31%, S 18%"}, {"frequency_cm-1": 113, "symmetry": "E (⊥ c)", "relative_intensity": 0, "raman_active": true, "kinetic_energy": "Cu 85%"}, {"frequency_cm-1": 138, "symmetry": "B2 (∥ c)", "relative_intensity": 0, "raman_active": true, "kinetic_energy": "Ga 54%, S 19%, Al 17%"}, {"frequency_cm-1": 179, "symmetry": "B2 (∥ c)", "relative_intensity": 2, "raman_active": true, "kinetic_energy": "Cu 54%, S 29%, Al 16%", "motion": "stretches Cu–S"}, {"frequency_cm-1": 218, "symmetry": "E (⊥ c)", "relative_intensity": 9, "raman_active": true, "kinetic_energy": "S 38%, Ga 28%, Al 18%"}, {"frequency_cm-1": 262, "symmetry": "E (⊥ c)", "relative_intensity": 24, "raman_active": true, "kinetic_energy": "S 77%, Cu 18%", "motion": "stretches Cu–S"}, {"frequency_cm-1": 292, "symmetry": "A2", "relative_intensity": null, "raman_active": false, "kinetic_energy": "S 100%", "motion": "stretches Cu–S"}, {"frequency_cm-1": 324, "symmetry": "B1", "relative_intensity": null, "raman_active": true, "kinetic_energy": "S 90%", "motion": "stretches Cu–S"}, {"frequency_cm-1": 331, "symmetry": "A1", "relative_intensity": null, "raman_active": true, "kinetic_energy": "S 100%"}, {"frequency_cm-1": 333, "symmetry": "E (⊥ c)", "relative_intensity": 34, "raman_active": true, "kinetic_energy": "S 78%, Ga 20%"}, {"frequency_cm-1": 346, "symmetry": "A1", "relative_intensity": null, "raman_active": true, "kinetic_energy": "S 100%"}, {"frequency_cm-1": 353, "symmetry": "B2 (∥ c)", "relative_intensity": 24, "raman_active": true, "kinetic_energy": "S 74%, Ga 24%"}, {"frequency_cm-1": 416, "symmetry": "E (⊥ c)", "relative_intensity": 100, "raman_active": true, "kinetic_energy": "Al 58%, S 42%", "motion": "stretches Al–S"}, {"frequency_cm-1": 447, "symmetry": "B2 (∥ c)", "relative_intensity": 33, "raman_active": true, "kinetic_energy": "Al 57%, S 42%", "motion": "stretches Al–S"}]}, "structure": {"cell": {"a": 5.249, "c": 10.704}, "sites": [["Cu", "4d", 0, 0.5, 0.25], ["Ga", "2a", 0, 0, 0], ["Al", "2b", 0, 0, 0.5], ["S", "8i", 0.2478, 0.2478, 0.3749]], "relaxed_in": "r²SCAN", "starting_structure": "a calculated one from the Alexandria database"}, "ground_state": {"method": "r²SCAN", "program": "dft", "energy_above_hull_meV_per_atom": 13, "magnetic_order": "none"}, "notes_on_the_results": {"notes": ["The Born charges, as means over directions and each element's atoms, are 0.60 for Cu, 2.74 for Ga, 2.65 for Al and −1.65 for S. A line's dipole needn't follow from the mean Born charges, since their principal values run from −2.37 to −1.07 for S.", "The remaining notes are on the crystal's structure and ground state.", "Another structure of this formula, one from the Materials Project in space group I-4, lies 11 meV per atom below the crystal."]}, "run_times": {"this_property": ["r²SCAN DFPT Γ-point phonons, permittivity and Born charges with their ground state (8 atoms, 147 k-points, further k-points of its own for the field's response): 28 s on 16 vCPUs (AMD EPYC)."]}}